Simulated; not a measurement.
{"formula": "CsInThCl6", "space_group": "P-31c", "property": "spin–orbit splittings at the band edges", "method": {"name": "r²SCAN with spin–orbit coupling", "program": "dft", "known_error": "In our tests on 11 semiconductors with no atom heavier than tellurium, r²SCAN's split-off energies were typically 5% under the measured ones (in Carrier and Wei, arXiv:cond-mat/0403409), while its gaps are usually too narrow, and its spin splittings have had only one test against measurement (Sakano et al., arXiv:1205.3005)."}, "notes": ["The bands, and so the gap, were made self-consistent with spin–orbit coupling, with no atom moved.", "The crystal has an inversion, which with time reversal keeps every level twofold, so no band's spins are split.", "Coordinates of k are in the reciprocal axes of the conventional cell.", "The remaining notes are on the crystal's structure and ground state.", "The gap of a halide in r²SCAN+rVV10 is typically 25 to 35% too narrow, by our tests."], "values": {"r²SCAN_gap_without_the_coupling_eV": 3.91, "r²SCAN_gap_with_the_coupling_eV": 3.83, "valence_top_at": "near k = (0.33, 0.33, 0.17)", "conduction_bottom_at": "near k = (0.33, 0.33, 0.17)", "valence_spin_splitting_meV": 0, "valence_spin_splitting_coefficient_α_eV_Å": 0, "conduction_spin_splitting_meV": 0, "conduction_spin_splitting_coefficient_α_eV_Å": 0}, "structure": {"cell": {"a": 7.939, "c": 12.628}, "sites": [["Cs", "2b", 0, 0, 0], ["In", "2c", "1/3", "2/3", 0.25], ["Th", "2d", "2/3", "1/3", 0.25], ["Cl", "12i", 0.0431, 0.3973, 0.6302]], "relaxed_in": "r²SCAN+rVV10", "starting_structure": "a calculated one from the Alexandria database"}, "ground_state": {"method": "r²SCAN+rVV10", "program": "dft", "energy_above_hull_meV_per_atom": 88, "magnetic_order": "none"}, "notes_on_the_results": {"notes": ["Without the coupling, neither edge is a threefold level that lies clear of the other bands, so no split-off energy is given."]}, "run_times": {"this_property": ["r²SCAN single point, 2 runs (18 atoms): 9 s (18 k-points) and 12 s (75 k-points) on 4 vCPUs (AMD EPYC).", "r²SCAN single point with band energies, 2 runs (18 atoms, 18 k-points): 13 s (bands at 34 k-points) and 13 s (bands at 24 k-points) on 16 vCPUs (AMD EPYC).", "r²SCAN+SOC single point with band energies (18 atoms, 18 k-points, with a search for the band edges over many further k-points): 17 s on 16 vCPUs (AMD EPYC).", "Together these used 13 vCPU-minutes."]}}